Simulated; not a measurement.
{"property": "energy of a planar fault", "host": "InSb", "host_structure": "zinc-blende", "fault": "antiphase boundary on (1 1 0)", "condition": "−2% of biaxial strain", "series": ["The antiphase boundary on (1 1 0) in zinc-blende InSb, by biaxial strain"], "definition": "The energy is the excess over the perfect crystal, for each unit of the fault's area. The two elements change places across the boundary, so that as built like atoms bond, as many of each. As it relaxed, its two sides moved 0.4 Å sideways from the ideal structure's. The strain lies in the fault's plane, and the crystal is free along the normal.", "method": "r²SCAN, with plane waves and PAW, in a periodic cell of 52 atoms with no vacuum, and two boundaries in its 61 Å. Its structure was searched for in the unstrained neutral crystal. The learned potential PET-MAD relaxed 4 shaken starts, and 4 in cells doubled in the plane. r²SCAN relaxed the ideal structure, the potential's lowest and a shake of the best, with the atoms and the cell's third vector free. No atom was added or removed. The best was then shaken and relaxed again with the biaxial strain, so a quite different form that this favours would be missed. The plane waves faded out smoothly about a cutoff of 360 eV, with Gaussian smearing of 0.01 eV, and energies are taken to zero width. It was relaxed on 6×4×1 k-points, and its energy is on 10×7×1. The DFT code's search for lower electronic states ran on each final structure, and included magnetic ones. HSE06, PBEsol and LDA repeated it as single points on r²SCAN's structures, at 300, 300 and 300 eV. The structures were scaled by 0.995 for PBEsol and 0.984 for LDA, which brings the pure host to that functional's own volume. HSE06 took the coarser mesh, and its energies add r²SCAN's change from that to the finer one. TASK gave band edges alone. There is no spin–orbit coupling, and no vibration or temperature. Neighbours are listed out to 3.46 Å, or to 1.22 times the nearest one's distance if that is more.", "known_errors": "Boundaries of this sort haven't been checked against measurements. Cells half as long again moved 14 faults' energies by 1.2 mJ/m² (0.5%) on average, and at most by 9 (2.5%). A search with about three times the starts changed none of 19 boundaries drawn at random. The effect of strain or of carriers hasn't been checked against measurements.", "doubts": ["Some of these results are doubtful; see the notes after them."], "fault_energy_mJ_per_m2": {"r2SCAN": 238, "HSE06": 242, "PBEsol": 200, "LDA": 206}, "agreement": "The methods agree on the sign. They span 42, or 19% of their mean size.", "band_edges": {"about": "These are one-electron levels of the repeated cell, with no exciton. Each shift is from the perfect crystal's edge, aligned by the atoms' potentials midway between faults, and a narrowing over the gap means that the bands overlap. r²SCAN looked for the edges at the crystal's valleys and along lines of the plane's zone, and the other functionals took its best k-points, which are in the cell's first two reciprocal vectors. A share is a level's within 4 Å of a fault's middle, where 31% of the atoms lie. A level that the fault binds weakly or repels depends on the faults' spacing. A shift away from the gap comes from the repetition, and a lone fault has none. Against 12 measured falls of an exciton's energy at stacking faults, HSE06's narrowing had a median error of 23% (0.03 eV). It was within 15% for six of seven faults in 4H-SiC and 78% too large for the (4,1) fault, and 31 to 52% too small in GaN, ZnO and GaAs. Other boundaries' levels weren't checked. Cells half as long again moved five narrowings by 0.02 eV (14%) on average, and more than doubled 3C-SiC's, which is polar.", "HSE06": {"perfect_gap_eV": 0.32, "narrowing_eV": 0.094, "last_filled_level": {"shift_eV": 0.053, "share_near_a_fault": 0.54, "k_in_the_plane": [0.0, 0.0]}, "first_empty_level": {"shift_eV": -0.041, "share_near_a_fault": 0.31, "k_in_the_plane": [0.0, 0.0]}}, "r2SCAN": {"perfect_gap_eV": 0.105, "narrowing_eV": 0.104, "last_filled_level": {"shift_eV": 0.042, "share_near_a_fault": 0.53, "k_in_the_plane": [0.0, 0.0]}, "first_empty_level": {"shift_eV": -0.062, "share_near_a_fault": 0.31, "k_in_the_plane": [0.0, 0.0]}}, "TASK": {"perfect_gap_eV": 0.449, "narrowing_eV": 0.148, "last_filled_level": {"shift_eV": 0.095, "share_near_a_fault": 0.57, "k_in_the_plane": [0.0, 0.0]}, "first_empty_level": {"shift_eV": -0.053, "share_near_a_fault": 0.32, "k_in_the_plane": [0.0, 0.0]}}, "agreement_on_the_narrowing": "The methods agree on the sign. They span 0.054, or 47% of their mean size."}, "at_the_fault_r2SCAN": {"energy_for_each_cell_of_the_plane_meV": 433.1, "area_of_that_cell_ang2": 29.18, "on_the_coarser_mesh_mJ_per_m2": 237, "expansion_along_the_normal_ang": 0.032, "nearest_inequivalent_atoms": [{"element": "Sb", "height_ang": -3.56, "neighbours_ang": "2 In at 2.801, 1 In at 2.820, 1 In at 2.831", "bader_charge_e": -0.54}, {"element": "In", "height_ang": -3.53, "neighbours_ang": "2 Sb at 2.801, 1 Sb at 2.836, 1 Sb at 2.862", "bader_charge_e": 0.53}, {"element": "Sb", "height_ang": -1.23, "neighbours_ang": "2 In at 2.826, 1 Sb at 2.829, 1 In at 2.862", "bader_charge_e": -0.37}, {"element": "In", "height_ang": -1.1, "neighbours_ang": "1 In at 2.767, 2 Sb at 2.826, 1 Sb at 2.831", "bader_charge_e": 0.38}]}, "perfect_crystal_r2SCAN": {"space_group": "F-43m (216)", "unstrained_cell_to_which_the_indices_refer": {"a_ang": 6.555, "b_ang": 6.555, "c_ang": 6.555, "alpha": 90.0, "beta": 90.0, "gamma": 90.0}, "bulk_modulus_at_fixed_shape_and_sites_GPa": 43, "unstrained_gap_eV": 0.03, "stress_xx_yy_zz_GPa_tension_positive": [-2.1, -1.5, 0.0], "atoms": [{"element": "In", "neighbours_ang": "2 Sb at 2.805, 2 Sb at 2.826", "bader_charge_e": 0.54}, {"element": "Sb", "neighbours_ang": "2 In at 2.805, 2 In at 2.826", "bader_charge_e": -0.54}]}, "structure_r2SCAN": {"space_group": "Pmma (51)", "cell_ang": [[4.543, 0.0, 0.0], [0.0, 6.424, 0.0], [0.0, 0.0, 61.217]], "atoms_ang": ["In 2.272 3.400 1.152", "Sb 0.000 5.045 1.145", "In 0.000 0.189 3.493", "Sb 2.272 1.834 3.508", "In 2.272 3.398 5.868", "Sb 0.000 5.042 5.840", "In 0.000 0.187 8.184", "Sb 2.272 1.832 8.226", "In 2.272 3.428 10.570", "Sb 0.000 5.067 10.544", "In 0.000 0.044 13.005", "Sb 2.272 1.720 12.867", "Sb 2.272 3.103 15.335", "In 0.000 4.779 15.197", "Sb 0.000 -0.245 17.657", "In 2.272 1.395 17.632", "Sb 2.272 2.991 19.975", "In 0.000 4.636 20.017", "Sb 0.000 -0.220 22.361", "In 2.272 1.425 22.334", "Sb 2.272 2.988 24.693", "In 0.000 4.633 24.709", "Sb 0.000 -0.222 27.056", "In 2.272 1.423 27.049", "Sb 2.272 2.988 29.405", "In 0.000 4.633 29.405", "Sb 0.000 -0.222 31.753", "In 2.272 1.423 31.761", "Sb 2.272 2.988 34.116", "In 0.000 4.633 34.101", "Sb 0.000 -0.220 36.448", "In 2.272 1.425 36.476", "Sb 2.272 2.991 38.834", "In 0.000 4.636 38.792", "Sb 0.000 -0.245 41.153", "In 2.272 1.395 41.178", "Sb 2.272 3.103 43.475", "In 0.000 4.779 43.613", "In 0.000 0.044 45.805", "Sb 2.272 1.720 45.943", "In 2.272 3.428 48.240", "Sb 0.000 5.067 48.265", "In 0.000 0.187 50.626", "Sb 2.272 1.832 50.584", "In 2.272 3.398 52.942", "Sb 0.000 5.042 52.970", "In 0.000 0.189 55.317", "Sb 2.272 1.834 55.302", "In 2.272 3.400 57.657", "Sb 0.000 5.045 57.665", "In 0.000 0.190 60.013", "Sb 2.272 1.835 60.013"]}, "notes_on_the_results": {"doubts": ["In HSE06 the DFT code warned of gap_may_close. That is a numerical caution on a cell with little or no gap, and not a finding."]}, "run_times": ["r²SCAN relaxation of the perfect crystal, in the DFT code (2 atoms): 9 s on 8 vCPUs (AMD EPYC).", "a search of a boundary's structures on the learned potential PET-MAD (52 atoms): 71 s on 16 vCPUs (AMD EPYC).", "r²SCAN relaxation of a fault, with single points of it and of the perfect crystal, in the DFT code (52 atoms): 1,227 s on 16 vCPUs (Intel Xeon).", "r²SCAN relaxation of a fault under its strain or carriers, with single points of it and of the perfect crystal, in the DFT code (52 atoms): 423 s on 16 vCPUs (AMD EPYC).", "HSE06 single points on r²SCAN's structures, in the DFT code (52 atoms): 1,644 s on 16 vCPUs (Intel Xeon).", "PBEsol search for the perfect crystal's volume, in the DFT code (2 atoms): 16 s on 8 vCPUs (Intel Xeon).", "PBEsol single points on r²SCAN's structures, in the DFT code (52 atoms): 186 s on 16 vCPUs (Intel Xeon).", "LDA search for the perfect crystal's volume, in the DFT code (2 atoms): 14 s on 8 vCPUs (Intel Xeon).", "LDA single points on r²SCAN's structures, in the DFT code (52 atoms): 174 s on 16 vCPUs (Intel Xeon).", "TASK single points on r²SCAN's structures, in the DFT code (52 atoms): 349 s on 16 vCPUs (AMD EPYC)."]}